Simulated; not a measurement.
{"formula": "Y2CuZn3Ga4", "space_group": "P-4m2", "property": "Bader charges", "method": {"name": "r²SCAN, with Bader's analysis of the density", "program": "our DFT code", "known_error": "In our tests on over 100 crystals, our DFT code's and VASP's mean charges of an element differed by 0.01 e in the median, and by about 0.3 e at most, in perchlorates, where our DFT code's match a calculation with all the electrons."}, "notes": ["Sites are numbered by element in the order of the structure's list, and are given only where an element's atoms differ by 0.05 e or more.", "A Bader charge is not an oxidation state: in a salt it's usually smaller, and in an alloy it also counts how the atoms share the space.", "Our own script averages the atoms' charges, and gives any maximum of the density on a bond between two like atoms of a non-metal or metalloid to those atoms.", "Electrons between the atoms, as in an electride, count as an atom's unless the density has a maximum there."], "structure": {"cell": {"a": 4.093, "c": 10.535}, "sites": [["Y", "2g", 0, 0.5, 0.2433], ["Cu", "1a", 0, 0, 0], ["Zn", "1b", 0.5, 0.5, 0], ["Zn", "2g", 0, 0.5, 0.642], ["Ga", "1c", 0.5, 0.5, 0.5], ["Ga", "1d", 0, 0, 0.5], ["Ga", "2g", 0, 0.5, 0.8695]], "relaxed_in": "r²SCAN", "starting_structure": "a calculated one from the Alexandria database"}, "values": {"mean_charges_e": {"Y": 1.67, "Cu": -0.44, "Zn": -0.4, "Ga": -0.43}, "charges_of_unlike_sites_e": {"Zn1": -0.19, "Zn2": -0.51, "Ga1": -0.28, "Ga2": -0.29, "Ga3": -0.57}, "mean_basin_volumes_Å3": {"Y": 16.5, "Cu": 16.2, "Zn": 17.1, "Ga": 19.0}}, "ground_state": {"method": "r²SCAN", "program": "our DFT code", "energy_above_hull_meV_per_atom": 31, "magnetic_order": "none"}, "run_times": {"this_property": ["Our DFT code, r²SCAN single point with Bader charges (10 atoms, 486 k-points): 43 s on 4 vCPUs (AMD EPYC)."]}}